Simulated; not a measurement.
{"formula": "K3GaBi2", "space_group": "Ibam", "property": "orbital make-up of the electronic states", "method": {"name": "r²SCAN+rVV10, with Löwdin's projections of the states", "program": "our DFT code", "known_error": "In our tests on 61 crystals, our DFT code and VASP agreed within 0.05 eV on a centre and 1 point on a share nine times in ten, but another choice of orbitals often changes a share by 10 to 60% of itself, and typically moves a centre by 0.1 eV, or by 0.3 for an early metal's d and 0.7 for a metal's p."}, "notes": ["Our DFT code projects the states on free atoms' orbitals, made orthogonal by Löwdin's method, and our own script averages over energy, so counts and shares are approximate.", "A shell's centre is the mean energy of the middle 80% of its filled states, over all its element's atoms, and its marks are the means around their 10% and 90% points. Its count includes its share of the bonds, so a formally empty shell has one too.", "Energies are from the valence-band top, and states are counted down to −17 eV. A shell may have gaps between its marks, so its centre is a mean and needn't be a level. Weight in a distant band can pull a mark far out, and the centre too.", "The shares of the highest filled and the lowest empty state are means over any states that are degenerate with them. Those within 0.3 eV can differ, since a flatter band nearby can outweigh that state.", "These states are calculated without spin–orbit coupling, which would split Bi 6p, and could mix or swap the make-up of the band edges.", "The remaining notes are on the crystal's structure and ground state.", "The ground state's two gaps alone don't show whether spin–orbit coupling has inverted the bands.", "Without spin–orbit coupling, the gap in r²SCAN+rVV10 of a compound of Pb, Bi or Po can be far wider than the real one, as it is in PbTe and Bi₂Te₃.", "With spin–orbit coupling a gap in r²SCAN+rVV10 is usually too narrow, unless the bands are inverted, so it needn't be nearer the real one than the gap without."], "caution": "Some of these results are doubtful; see the notes after them.", "structure": {"cell": {"a": 8.753, "b": 14.612, "c": 7.405}, "sites": [["K", "4a", 0, 0, 0.25], ["K", "8j", 0.1847, 0.3269, 0], ["Ga", "4b", 0.5, 0, 0.25], ["Bi", "8j", 0.1888, 0.5929, 0]], "relaxed_in": "r²SCAN+rVV10", "starting_structure": "a calculated one from the Open Quantum Materials Database"}, "values": {"filled_shells": {"K 3p": {"electrons_per_atom": 6.0, "centre_eV": -14.9, "lower_mark_eV": -15.1, "upper_mark_eV": -14.8}, "Ga 4s": {"electrons_per_atom": 1.2, "centre_eV": -5.74, "lower_mark_eV": -10.3, "upper_mark_eV": -4.8}, "Ga 4p": {"electrons_per_atom": 2.0, "centre_eV": null, "lower_mark_eV": null, "upper_mark_eV": -0.8}, "Bi 6s": {"electrons_per_atom": 1.7, "centre_eV": -10.05, "lower_mark_eV": -10.7, "upper_mark_eV": -7.4}, "Bi 6p": {"electrons_per_atom": 4.1, "centre_eV": -1.14, "lower_mark_eV": -3.8, "upper_mark_eV": -0.2}}, "shares_within_0.3_eV_of_the_valence_band_top_percent": {"Bi 6p": 90, "Ga 4p": 2, "the rest": 8}, "shares_within_0.3_eV_of_the_conduction_band_bottom_percent": {"Bi 6p": 22, "Bi 6s": 18, "Ga 4s": 3, "the rest": 56}, "shares_of_the_highest_filled_state_percent": {"Bi 6p": 95, "the rest": 5}, "shares_of_the_lowest_empty_state_percent": {"Bi 6s": 22, "Bi 6p": 8, "Ga 4s": 3, "the rest": 67}}, "ground_state": {"method": "r²SCAN+rVV10", "program": "our DFT code", "energy_above_hull_meV_per_atom": 21, "magnetic_order": "none"}, "notes_on_the_results": {"notes": ["Part of Ga 4p lies far down, among the s bands, which pull its lower mark down to −10.1 eV, and can pull its centre too, which comes out at −3.20 eV, so neither is given as a value.", "The highest energy at which K 3p holds most of the states is −14.75 eV, and the next band begins 3.80 eV above that.", "The rest of the states lies in shells that aren't named, such as most elements' outer s, or in no orbital, as between the atoms. At the conduction-band bottom it is so large that the named shells are a poor description. Most metals' empty p shells aren't projected on, so their neighbours' counts and shares take in part of that weight."]}, "run_times": {"this_property": ["Our DFT code, r²SCAN+rVV10 single point with density of states (12 atoms, 5×5×5 k-mesh, 9×9×9 k-mesh for the density of states): 70 s on 16 vCPUs (Intel Xeon)."]}}